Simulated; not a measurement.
{"formula": "Zr3Cu2Zn", "space_group": "P4/mmm", "property": "electric field gradients and quadrupole couplings", "method": {"name": "r²SCAN", "program": "dft", "known_error": "In our tests on 74 crystals, none a known magnet or with a U, 83 quadrupole couplings lay typically 10% from the measured ones, but small ones can be far off, and in four salts with nearly degenerate d orbitals Fe's Mössbauer splittings were mostly 1.6 to 3 times too large."}, "notes": ["The gradients are for atoms at rest. Vzz is the tensor's principal value of largest size. A coupling is the size of eQVzz/h, for the isotope's tabulated quadrupole moment Q (Stone, IAEA, INDC(NDS)-0833, 2021). A site's number counts its element's sites in the structure's order.", "The gradients are those of the magnetic state, whose order, uneven filling of the orbitals or slight distortion can give a site a gradient or an asymmetry that the structure's symmetry forbids. Where it makes a site's atoms differ, the largest is given. An NQR line leaves out the hyperfine field of that order, which would split it.", "The remaining notes are on the crystal's structure and ground state.", "r²SCAN can give a metal moments that are too large, or that the real one lacks, and can choose the wrong order."], "caution": "Some of these results are doubtful; see the notes after them.", "values": {"sites": {"Zr1": {"Vzz_1e21_V_per_m2": -1.02, "asymmetry": 0.0, "isotope": "91Zr", "quadrupole_coupling_size_MHz": 4.33, "highest_NQR_line_MHz": 1.3}, "Zr2": {"Vzz_1e21_V_per_m2": 0.33, "asymmetry": 0.0, "isotope": "91Zr", "quadrupole_coupling_size_MHz": 1.42, "highest_NQR_line_MHz": 0.426}, "Cu": {"Vzz_1e21_V_per_m2": -0.27, "asymmetry": 0.0, "Vzz_axis": "along c", "isotope": "63Cu", "quadrupole_coupling_size_MHz": 1.42, "highest_NQR_line_MHz": 0.711}, "Zn": {"Vzz_1e21_V_per_m2": -0.13, "asymmetry": 0.0, "isotope": "67Zn", "quadrupole_coupling_size_MHz": 0.379, "highest_NQR_line_MHz": 0.114}}}, "structure": {"cell": {"a": 3.269, "c": 9.925}, "sites": [["Zr", "1a", 0, 0, 0], ["Zr", "2g", 0, 0, 0.3278], ["Cu", "2h", 0.5, 0.5, 0.1693], ["Zn", "1d", 0.5, 0.5, 0.5]], "relaxed_in": "r²SCAN", "starting_structure": "a calculated one from the Alexandria database"}, "ground_state": {"method": "r²SCAN", "program": "dft", "energy_above_hull_meV_per_atom": 43, "magnetic_order": "ferromagnetic", "kind_of_order_is_decided_in_this_method": false}, "notes_on_the_results": {"notes": ["By Löwdin's projections, Cu's d orbitals hold 9.66 electrons, and dxy + dx²−y² − (dxz + dyz)/2 − dz² is 0.00, with z along the axis of Vzz. These counts move charge from anions to cations, so they compare only between sites with like neighbours, and to about 0.03 electron. A positive imbalance makes Vzz more positive, but uneven p orbitals, which aren't counted, often outweigh it.", "At Zr1, Zr2 and Zn, a coarser mesh of k-points may change the gradient by up to a quarter, or by 0.04 × 10²¹ V/m² where it is small.", "The remaining notes are on the crystal's structure and ground state.", "The magnetic order is undecided, since the lowest states are too close to rank with confidence."]}, "run_times": {"this_property": ["r²SCAN single point with electric field gradients, 2 runs (6 atoms, spin-polarised): 40 s (1,800 k-points) and 87 s (3,888 k-points) on 16 vCPUs (Intel Xeon).", "r²SCAN single point (6 atoms, 968 k-points, spin-polarised): 60 s on 4 vCPUs (AMD EPYC).", "Together these used 38 vCPU-minutes."]}}